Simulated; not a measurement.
{"formula": "KCa2(HPO4)(H2PO4)3·2H2O", "space_group": "P1", "property": "dielectric response", "method": {"name": "r²SCAN perturbation theory, at 0 K", "program": "dft"}, "notes": ["Any group that turns in the real crystal, and would add to the static permittivity, is held here in one orientation.", "The indices and the reflectance, at normal incidence, hold well below the gap and above the vibrations, and the polarisability is by Clausius and Mossotti's relation. A single permittivity is a mean over directions, and the single index and the reflectance follow from the mean electronic permittivity. The principal indices are listed lowest first, and the birefringence is their spread.", "Tensors have x along a and y in the plane of a and b, and a Born tensor is that of the atom at its site's listed position, with a row for each direction of the field. An element's sites are numbered in the structure's order.", "The listed frequencies are harmonic, at Γ and transverse, with each degenerate set given once. Stability away from Γ wasn't calculated.", "The static permittivity is for a cell that keeps its shape, so it leaves out any part from a piezoelectric strain.", "The remaining notes are on the crystal's structure and ground state.", "The gap in r²SCAN is typically 20 to 30% too narrow, by our tests."], "caution": "Some of these results are doubtful; see the notes after them.", "structure": {"cell": {"a": 5.65, "b": 6.231, "c": 12.24, "alpha": 76.39, "beta": 84.56, "gamma": 65.21}, "sites": [["K", "1a", -0.0097, -0.0017, 0.0141], ["Ca", "1a", 0.5106, 0.6839, 0.5696], ["Ca", "1a", 0.513, 0.2771, 0.3705], ["H", "1a", 0.1303, 0.056, 0.2669], ["H", "1a", 0.1415, 0.3958, 0.6577], ["H", "1a", 0.2859, 0.3084, 0.1684], ["H", "1a", 0.4679, 0.0413, 0.1713], ["H", "1a", 0.4682, 0.0083, 0.9491], ["H", "1a", 0.486, 0.4714, 0.9648], ["H", "1a", 0.5412, 0.9192, 0.7639], ["H", "1a", 0.7862, 0.6779, 0.7738], ["H", "1a", 0.8747, 0.5687, 0.2787], ["H", "1a", 0.8881, 0.9171, 0.6717], ["H", "1a", 0.9564, 0.4946, 0.9875], ["P", "1a", 0.0083, 0.7701, 0.3708], ["P", "1a", 0.0139, 0.193, 0.5655], ["P", "1a", 0.3326, 0.3723, 0.8333], ["P", "1a", 0.6259, 0.6149, 0.1093], ["O", "1a", 0.0413, 0.5788, 0.2993], ["O", "1a", 0.048, 0.947, 0.6502], ["O", "1a", 0.0637, 0.5307, 0.8686], ["O", "1a", 0.2577, 0.6623, 0.4367], ["O", "1a", 0.2694, 0.1251, 0.5041], ["O", "1a", 0.3664, 0.1529, 0.2208], ["O", "1a", 0.3766, 0.4147, 0.7077], ["O", "1a", 0.3779, 0.0937, 0.8724], ["O", "1a", 0.4149, 0.5672, 0.0634], ["O", "1a", 0.5509, 0.3911, 0.8949], ["O", "1a", 0.5851, 0.8811, 0.0653], ["O", "1a", 0.6404, 0.5484, 0.237], ["O", "1a", 0.6618, 0.8097, 0.7185], ["O", "1a", 0.7534, 0.8393, 0.4327], ["O", "1a", 0.763, 0.3026, 0.5005], ["O", "1a", 0.9035, 0.4464, 0.0681], ["O", "1a", 0.9764, 0.0145, 0.2832], ["O", "1a", 0.9777, 0.3863, 0.6364]], "relaxed_in": "r²SCAN", "starting_structure": "a calculated one from the Materials Project"}, "values": {"static_permittivity": 7.02, "electronic_permittivity": 2.39, "ionic_permittivity": 4.64, "refractive_index": 1.54, "principal_refractive_indices": [1.533, 1.545, 1.556], "birefringence": 0.023, "reflectance_below_the_gap": 0.046, "electronic_polarisability_Å3_per_formula_unit": 28.7, "static_permittivity_tensor": [[7.59, 0.28, 0.99], [0.28, 6.1, 0.8], [0.99, 0.8, 7.39]], "electronic_permittivity_tensor": [[2.41, -0.01, 0.02], [-0.01, 2.36, 0.01], [0.02, 0.01, 2.39]], "born_charges_e": [{"site": "K", "mean": 1.19, "tensor": [[1.28, -0.07, -0.03], [0, 1.22, -0.07], [-0.02, -0.05, 1.08]]}, {"site": "Ca1", "mean": 2.47, "tensor": [[2.55, -0.07, -0.03], [-0.15, 2.47, -0.01], [-0.08, -0.11, 2.37]]}, {"site": "Ca2", "mean": 2.45, "tensor": [[2.5, -0.07, -0.03], [-0.11, 2.5, -0.03], [-0.08, -0.12, 2.35]]}, {"site": "H1", "mean": 0.75, "tensor": [[1.26, 0.27, -0.32], [0.38, 0.47, -0.13], [-0.46, -0.13, 0.51]]}, {"site": "H2", "mean": 0.83, "tensor": [[1.42, 0.22, 0.47], [0.42, 0.38, 0.16], [0.84, 0.14, 0.7]]}, {"site": "H3", "mean": 0.53, "tensor": [[0.56, 0.09, -0.06], [0.03, 0.59, -0.13], [-0.01, -0.14, 0.45]]}, {"site": "H4", "mean": 0.64, "tensor": [[0.33, -0.05, -0.03], [-0.1, 0.94, 0.48], [-0.07, 0.46, 0.65]]}, {"site": "H5", "mean": 0.85, "tensor": [[0.39, -0.09, 0.22], [-0.27, 0.58, -0.84], [0.45, -0.53, 1.6]]}, {"site": "H6", "mean": 0.93, "tensor": [[0.31, 0.41, 0.54], [0.03, 0.92, 0.87], [0.05, 0.96, 1.57]]}, {"site": "H7", "mean": 0.57, "tensor": [[0.37, -0.12, -0.09], [-0.14, 0.77, 0.3], [-0.11, 0.32, 0.56]]}, {"site": "H8", "mean": 0.63, "tensor": [[0.72, -0.22, 0.27], [-0.25, 0.58, -0.26], [0.26, -0.26, 0.6]]}, {"site": "H9", "mean": 0.89, "tensor": [[1.66, 0.25, 0.49], [0.43, 0.37, 0.14], [0.86, 0.14, 0.64]]}, {"site": "H10", "mean": 0.74, "tensor": [[1.23, 0.23, -0.33], [0.38, 0.44, -0.16], [-0.5, -0.14, 0.55]]}, {"site": "H11", "mean": 0.87, "tensor": [[0.69, -0.04, -0.78], [-0.15, 0.33, 0.42], [-0.57, 0.13, 1.57]]}, {"site": "P1", "mean": 3.25, "tensor": [[3.34, 0.08, 0.02], [-0.16, 3.37, -0.01], [0.02, 0.07, 3.04]]}, {"site": "P2", "mean": 3.27, "tensor": [[3.37, 0.06, 0.03], [-0.15, 3.43, -0.02], [0.03, 0.07, 3.0]]}, {"site": "P3", "mean": 3.36, "tensor": [[3.13, -0.28, 0.2], [0.05, 3.33, 0.05], [0.1, -0.02, 3.61]]}, {"site": "P4", "mean": 3.31, "tensor": [[3.2, -0.1, 0.24], [0.24, 3.39, -0.05], [0.06, 0.01, 3.35]]}, {"site": "O1", "mean": -1.53, "tensor": [[-1.78, -0.34, -0.47], [-0.34, -1.53, -0.49], [-0.64, -0.48, -1.28]]}, {"site": "O2", "mean": -1.39, "tensor": [[-1.47, -0.29, 0.42], [-0.31, -1.44, 0.51], [0.46, 0.47, -1.27]]}, {"site": "O3", "mean": -1.64, "tensor": [[-1.75, 0.61, 0.36], [0.64, -1.42, -0.25], [0.26, -0.19, -1.75]]}, {"site": "O4", "mean": -1.57, "tensor": [[-1.88, 0.23, -0.56], [0.25, -1.39, 0.04], [-0.59, 0.05, -1.45]]}, {"site": "O5", "mean": -1.56, "tensor": [[-1.83, 0.27, 0.49], [0.3, -1.49, -0.04], [0.55, -0.09, -1.37]]}, {"site": "O6", "mean": -1.15, "tensor": [[-1.21, -0.19, 0.09], [-0.13, -1.26, -0.19], [0.14, -0.19, -0.99]]}, {"site": "O7", "mean": -1.68, "tensor": [[-1.52, -0.11, -0.01], [-0.2, -1.09, -0.02], [0.01, 0, -2.43]]}, {"site": "O8", "mean": -1.58, "tensor": [[-0.9, -0.01, 0.02], [-0.02, -2.03, 0.61], [-0.11, 0.5, -1.83]]}, {"site": "O9", "mean": -1.67, "tensor": [[-1.85, -0.41, -0.56], [-0.37, -1.45, -0.4], [-0.34, -0.43, -1.71]]}, {"site": "O10", "mean": -1.56, "tensor": [[-1.59, -0.35, -0.77], [-0.25, -1.26, -0.56], [-0.54, -0.56, -1.83]]}, {"site": "O11", "mean": -1.73, "tensor": [[-1.16, -0.13, -0.01], [-0.21, -2.22, 0.47], [-0.06, 0.34, -1.81]]}, {"site": "O12", "mean": -1.71, "tensor": [[-1.62, -0.16, -0.2], [-0.28, -1.12, 0.09], [-0.24, 0.18, -2.38]]}, {"site": "O13", "mean": -1.16, "tensor": [[-1.34, 0.02, -0.07], [0, -1.13, 0], [0.08, -0.01, -1.03]]}, {"site": "O14", "mean": -1.56, "tensor": [[-1.81, 0.28, 0.49], [0.32, -1.5, -0.06], [0.54, -0.1, -1.37]]}, {"site": "O15", "mean": -1.58, "tensor": [[-1.9, 0.23, -0.55], [0.26, -1.41, 0.03], [-0.6, 0.05, -1.44]]}, {"site": "O16", "mean": -1.54, "tensor": [[-1.58, 0.49, 0.59], [0.53, -1.38, -0.46], [0.52, -0.32, -1.65]]}, {"site": "O17", "mean": -1.41, "tensor": [[-1.48, -0.32, 0.42], [-0.3, -1.45, 0.49], [0.44, 0.46, -1.32]]}, {"site": "O18", "mean": -1.49, "tensor": [[-1.66, -0.33, -0.48], [-0.34, -1.53, -0.49], [-0.66, -0.49, -1.28]]}], "infrared_active_frequencies_cm-1": [45, 49, 66, 78, 89, 99, 106, 116, 121, 121, 125, 130, 132, 137, 145, 150, 152, 153, 167, 175, 191, 195, 208, 211, 216, 220, 225, 227, 231, 236, 241, 256, 268, 284, 291, 304, 338, 355, 379, 383, 410, 417, 425, 443, 485, 491, 496, 501, 514, 520, 530, 536, 548, 562, 572, 574, 590, 615, 647, 686, 720, 762, 858, 882, 892, 897, 914, 926, 940, 948, 959, 964, 978, 979, 1014, 1022, 1036, 1044, 1060, 1095, 1110, 1132, 1155, 1166, 1188, 1218, 1257, 1267, 1275, 1289, 1338, 1399, 1687, 1697, 2167, 2542, 2577, 2767, 2816, 3079, 3097, 3301, 3399, 3524, 3621], "permittivity_that_each_adds": [0.34, 0.33, 0.14, 0.05, 0.06, 0.05, 0.01, 0.05, 0.14, 0.07, 0.02, 0.04, 0.01, 0.02, 0.04, 0.09, 0.04, 0.04, 0.03, 0.05, 0.16, 0.25, 0.21, 0.15, 0.1, 0.01, 0.03, 0.26, 0.04, 0.07, 0.2, 0.01, 0.06, 0.01, 0.08, 0.03, 0.02, 0.0, 0.04, 0.02, 0.05, 0.0, 0.06, 0.01, 0.15, 0.08, 0.03, 0.04, 0.04, 0.01, 0.0, 0.01, 0.02, 0.03, 0.0, 0.0, 0.01, 0.0, 0.01, 0.0, 0.03, 0.01, 0.01, 0.01, 0.02, 0.02, 0.0, 0.04, 0.0, 0.03, 0.03, 0.02, 0.03, 0.01, 0.0, 0.01, 0.01, 0.04, 0.08, 0.03, 0.0, 0.0, 0.01, 0.01, 0.01, 0.02, 0.0, 0.02, 0.0, 0.0, 0.01, 0.0, 0.0, 0.0, 0.04, 0.04, 0.01, 0.03, 0.03, 0.01, 0.0, 0.01, 0.01, 0.0, 0.0], "other_optical_frequencies_cm-1": [], "highest_polar_longitudinal_frequency_cm-1": 3624}, "measured": ["Measured on H7KCa2(PO4)4(H2O)2 (phase not stated): refractive index 1.53 (at 589 nm, middle principal value).", "Measured on H7KCa2(PO4)4(H2O)2 (phase not stated): refractive index 1.545 (at 589 nm, greatest principal value)."], "ground_state": {"method": "r²SCAN", "program": "dft", "energy_above_hull_meV_per_atom": 1, "magnetic_order": "none"}, "notes_on_the_results": {"notes": ["Of the 4.64 that the ions add to the mean permittivity, 0.34 comes from the vibration at 45 cm⁻¹ (kinetic energy 80% K and 14% O). The polar vibrations' mean frequency, weighted by what each adds and taken over inverse squares, is 103 cm⁻¹.", "The lowest optical vibration's kinetic energy is 80% K and 14% O, and the highest one's 94% H.", "A proton lies in a short hydrogen bond, which harmonic vibrations describe poorly."], "on_the_method": {"known_error": "In our tests against measurements, in r²SCAN, electronic permittivities of main-group and closed-shell compounds were typically 4% too high (65 crystals), and static ones under 20 were 4% off (85, mostly measured at room temperature), but no tested crystal was molecular or hydrogen-bonded."}}, "run_times": {"this_property": ["r²SCAN DFPT Γ-point phonons, permittivity and Born charges with their ground state (36 atoms, 30 k-points, further k-points of its own for the field's response): 2.4 min on 16 vCPUs (AMD EPYC)."]}}